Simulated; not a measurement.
{"formula": "YCoF7", "space_group": "P2_1/c", "property": "Bader charges", "method": {"name": "r²SCAN+U (U = 2.3 eV on Co), with Bader's analysis of the density", "program": "our DFT code", "known_error": "In our tests on over 100 crystals, our DFT code's and VASP's mean charges of an element differed by 0.01 e in the median, and by about 0.3 e at most, in perchlorates, where our DFT code's match a calculation with all the electrons."}, "notes": ["Sites are numbered by element in the order of the structure's list, and are given only where an element's atoms differ by 0.05 e or more.", "A Bader charge is not an oxidation state: in a salt it's usually smaller, and in an alloy it also counts how the atoms share the space.", "Our own script averages the atoms' charges, and gives any maximum of the density on a bond between two like atoms of a non-metal or metalloid to those atoms.", "The remaining notes are on the crystal's structure and ground state.", "In our tests on five chlorides and bromides, the gap in r²SCAN with a U was up to 1.5 eV too narrow. We have tested no fluoride, whose gap may be several eV too narrow.", "r²SCAN+U can choose the wrong magnetic order, or give one to a crystal that really has none."], "caution": "The crystal's structure or ground state is in some doubt; see the notes after the results.", "structure": {"cell": {"a": 8.579, "b": 5.24, "c": 11.527, "beta": 117.95}, "sites": [["Y", "4e", 0.1903, 0.2364, 0.2641], ["Co", "4e", 0.2743, 0.7407, 0.0429], ["F", "4e", 0.0347, 0.6096, 0.7249], ["F", "4e", 0.041, 0.7402, 0.955], ["F", "4e", 0.2612, 0.5615, 0.1709], ["F", "4e", 0.2718, 0.0262, 0.1263], ["F", "4e", 0.2818, 0.0492, 0.4634], ["F", "4e", 0.2941, 0.5782, 0.4199], ["F", "4e", 0.4914, 0.2263, 0.3633]], "relaxed_in": "r²SCAN+U (U = 2.3 eV on Co)", "starting_structure": "a guess, made by putting other elements into another crystal's structure, and relaxing or resizing it with learned potentials"}, "values": {"mean_charges_e": {"Y": 2.45, "Co": 2.05, "F": -0.64}, "charges_of_unlike_sites_e": {"F1": -0.78, "F2": -0.6, "F3": -0.64, "F4": -0.62, "F5": -0.63, "F6": -0.61, "F7": -0.63}, "mean_basin_volumes_Å3": {"Y": 11.8, "Co": 6.1, "F": 13.5}}, "ground_state": {"method": "r²SCAN+U", "program": "our DFT code", "energy_above_hull_meV_per_atom": 0, "magnetic_order": "antiferromagnetic", "kind_of_order_is_decided_in_this_method": false}, "notes_on_the_results": {"notes": ["The remaining notes are on the crystal's structure and ground state.", "The magnetic order is undecided, since the lowest states are too close to rank with confidence.", "The gap depends on the order: in r²SCAN+U and on the same k-points, another state, with a net moment of 0.5 μB per formula unit, has a gap that is 0.10 eV narrower."]}, "run_times": {"this_property": ["Our DFT code, r²SCAN+U single point with Bader charges (36 atoms, 96 k-points, spin-polarised): 4.2 min on 16 vCPUs (AMD EPYC)."]}}